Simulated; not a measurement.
{"formula": "Ag2GaBO4", "space_group": "I-4", "property": "lattice thermal conductivity", "of": {"temperature_K": 300}, "method": {"name": "the phonons' Boltzmann equation with three-phonon, four-phonon and isotope scattering, and wave-like tunnelling between branches, on forces from r²SCAN", "program": "The DFT code, phono3py 4.13 and FourPhonon 1.3, with our own scripts for the force constants", "known_error": "In our test of r²SCAN near 300 K on 7 crystals with such strongly damped phonons, it was typically a factor of 1.4 from the measured value, and mostly too low."}, "notes": ["The crystal is taken as perfectly ordered, and any mixing of its elements on one kind of site, as in a solid solution, would usually lower the conductivity, and greatly if their masses differ widely.", "The conductivity is a mean over directions, for the perfect lattice as it is at 0 K, whether or not that survives to this temperature.", "The force constants were fitted to the forces in 178 randomly displaced supercells, with Born charges found by perturbation theory with r²SCAN.", "The strongest bonds set the cubic forces' share, which says little of a loosely held atom.", "The carriers' medians are weighted by the heat that each mode carries, and that of the free path needn't be the product of the other two. These medians follow whichever modes still carry the heat, so more scattering can raise them.", "Branches are counted from the lowest at each wavevector.", "The phonons' mesh has 1,134 wavevectors, and a listed mode's share of the heat is that of all its equivalent wavevectors together. The modes nearest Γ also stand for the longer waves that the mesh misses, so their shares, and those of the lowest frequencies, depend on the mesh. The four-phonon rates are sampled at random, so the lifetime and share of a mode that is scattered mostly that way can be far off.", "Tunnelling between branches is in the conductivity, and is left out of the shares of the heat and of the medians.", "An element's sites are numbered in the order in which the structure lists them.", "Wavevectors q are in the reciprocal axes of the conventional cell.", "The remaining notes are on the crystal's structure and ground state.", "r²SCAN puts Cu's and Ag's filled d levels too high, so such a compound's gap is typically 0.8 to 1.5 eV too narrow, and can close."], "caution": "Some of these results are doubtful; see the notes after them.", "structure": {"cell": {"a": 4.894, "c": 7.507}, "sites": [["Ag", "2a", 0, 0, 0], ["Ag", "2c", 0, 0.5, 0.25], ["Ga", "2b", 0, 0, 0.5], ["B", "2d", 0, 0.5, 0.75], ["O", "8g", 0.1277, 0.2842, 0.6385]], "relaxed_in": "r²SCAN", "starting_structure": "a calculated one from the Alexandria database"}, "values": {"conductivity_W_per_m_K": 1.4, "conductivity_by_axis_W_per_m_K": {"a": 1.6, "b": 1.6, "c": 1.2}, "isotopically_pure_conductivity_W_per_m_K": 1.4, "conductivity_in_100_nm_grains_W_per_m_K": 1.3, "conductivity_by_axis_within_one_100_nm_grain_W_per_m_K": {"a": 1.5, "b": 1.5, "c": 1.0}, "frequency_below_which_heat_is_carried_in_100_nm_grains_cm-1": {"50%": 57, "90%": 196}, "percent_of_heat_by_the_lowest_three_branches_in_100_nm_grains": 56, "lattice_thermal_diffusivity_mm2_per_s": 0.54, "isochoric_heat_capacity_MJ_per_m3_K": 2.68, "heat_carriers": {"median_free_path_nm": 4.0, "median_speed_km_per_s": 1.9, "median_lifetime_ps": 2.8, "percent_of_heat_capacity_that_carries_half_the_heat": 2.6}, "frequency_below_which_heat_is_carried_cm-1": {"50%": 54, "90%": 188}, "percent_of_heat_by_frequency_cm-1": {"0 to 50": 46, "50 to 100": 25, "100 to 150": 6, "150 to 200": 14, "200 to 250": 2, "250 to 300": 0, "300 to 350": 2, "over 350": 4}, "percent_of_heat_by_branch": {"1": 21, "2": 20, "3": 20, "4": 2, "5": 5, "6": 4, "7 to 24": 29}, "modes_that_carry_the_most_heat": [{"branch": 3, "at": "q = (1/9, 0, 0)", "equivalent_wavevectors": 4, "frequency_cm-1": 43, "speed_km_per_s": 5.3, "lifetime_ps": 7.5, "percent_of_heat": 5.9}, {"branch": 3, "at": "q = (0, 0, 1/7)", "equivalent_wavevectors": 2, "frequency_cm-1": 31, "speed_km_per_s": 4.6, "lifetime_ps": 21, "percent_of_heat": 4.8}, {"branch": 3, "at": "q = (1/9, 0, 1/7)", "equivalent_wavevectors": 8, "frequency_cm-1": 49, "speed_km_per_s": 4.1, "lifetime_ps": 4.3, "percent_of_heat": 3.2}, {"branch": 1, "at": "q = (1/9, 0, 1/7)", "equivalent_wavevectors": 8, "frequency_cm-1": 19, "speed_km_per_s": 1.9, "lifetime_ps": 15, "percent_of_heat": 2.3}, {"branch": 3, "at": "q = (1/9, 1/9, 0)", "equivalent_wavevectors": 4, "frequency_cm-1": 55, "speed_km_per_s": 4.2, "lifetime_ps": 4.5, "percent_of_heat": 1.9}, {"branch": 2, "at": "q = (1/9, 0, 0)", "equivalent_wavevectors": 4, "frequency_cm-1": 18, "speed_km_per_s": 2.3, "lifetime_ps": 11, "percent_of_heat": 1.6}, {"branch": 1, "at": "q = (1/9, 0, 0)", "equivalent_wavevectors": 4, "frequency_cm-1": 11, "speed_km_per_s": 1.9, "lifetime_ps": 15, "percent_of_heat": 1.6}, {"branch": 2, "at": "q = (1/9, 1/9, 1/7)", "equivalent_wavevectors": 8, "frequency_cm-1": 30, "speed_km_per_s": 2.4, "lifetime_ps": 6.0, "percent_of_heat": 1.4}], "heat_capacity_weighted_anharmonic_linewidth_percent_of_frequency": 5.0, "cubic_forces_at_classical_thermal_displacements_percent_of_harmonic": 16, "four_phonon_percent_of_heat_carrying_phonons_scattering": 32, "tunnelling_percent_of_conductivity": 20}, "ground_state": {"method": "r²SCAN", "program": "dft", "energy_above_hull_meV_per_atom": 77, "magnetic_order": "none"}, "notes_on_the_results": {"notes": ["The conductivity would be 50% higher without four-phonon scattering, and 1% lower in the relaxation-time approximation.", "Our own correction for the longest sound waves, which phono3py's mesh samples poorly, gives 8% of the conductivity.", "The grains' walls are taken to scatter every phonon. The conductivity in grains includes 0.29 W/(m K) of tunnelling, which was calculated again with the walls' scattering added to the modes' widths. The values by axis within one grain include tunnelling.", "Tunnelling isn't calculated again for the mean values without four-phonon scattering and with one isotope of each element, but is held at 0.29 W/(m K).", "By the fitted force constants, the lowest optical mode at Γ is 65 cm⁻¹, moving the atoms mostly perpendicular to c, with 84% of its kinetic energy on Ag (47% on Ag2 and 38% on Ag1) and 13% on O; and the lowest mode of the waves that double the cell, at q = (1/2, 0, 1/2), is 44 cm⁻¹, with 66% of its kinetic energy on Ag (34% on Ag1 and 32% on Ag2), 19% on O and 13% on Ga. A mode can be low because its atoms are heavy, so these shares needn't show which atom is held most loosely.", "At 300 K its phonons are strongly damped. Heat then also shifts their frequencies, which is left out, and can change the value by a third or more.", "A separate calculation of its harmonic spectrum, by frozen waves, found no imaginary mode at its own wavevectors."]}, "run_times": {"this_property": ["Drawing of randomly displaced supercells: 2 s on 4 vCPUs (Intel Xeon).", "r²SCAN single point, 148 runs: from 6 s (24 atoms, 24 k-points) to 1.8 min (40 atoms, 45 k-points) on 4 vCPUs, summing to 47 min.", "r²SCAN single point, 34 runs (40 atoms, 16 k-points): 6 to 15 s each on 16 vCPUs, summing to 5.7 min.", "r²SCAN DFPT permittivity and Born charges with their ground state (8 atoms, 245 k-points, further k-points of its own for the field's response): 79 s on 4 vCPUs (Intel Xeon Platinum 8488C).", "phono3py and FourPhonon, phonon Boltzmann transport with three-phonon scattering and randomly sampled four-phonon processes, after a fit of force constants to given forces (8 atoms, 1,134 three-phonon q-points): 2.4 min on 16 vCPUs (AMD EPYC).", "Together these used 5.4 vCPU-hours."]}}